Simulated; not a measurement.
{"formula": "MgSc2Se4", "space_group": "Fd-3m", "property": "lattice thermal conductivity", "of": {"temperature_K": 300}, "method": {"name": "the phonons' Boltzmann equation with three-phonon, four-phonon and isotope scattering, and wave-like tunnelling between branches, on forces from r²SCAN", "program": "The DFT code, phono3py 4.13 and FourPhonon 1.3, with our own scripts for the force constants", "known_error": "In our test of r²SCAN near 300 K on 44 crystals that are bonded in three dimensions, it lay typically 13% above single crystals' measured values and 50% above polycrystals', and one in ten was off by a factor of 2."}, "notes": ["The crystal is taken as perfectly ordered, and any mixing of its elements on one kind of site, as in a solid solution, would usually lower the conductivity, and greatly if their masses differ widely.", "The conductivity is a mean over directions, for the perfect lattice as it is at 0 K, whether or not that survives to this temperature.", "The force constants were fitted to the forces in 44 randomly displaced supercells, with Born charges found by perturbation theory with r²SCAN.", "The strongest bonds set the cubic forces' share, which says little of a loosely held atom.", "The carriers' medians are weighted by the heat that each mode carries, and that of the free path needn't be the product of the other two. These medians follow whichever modes still carry the heat, so more scattering can raise them.", "Branches are counted from the lowest at each wavevector.", "The phonons' mesh has 729 wavevectors, and a listed mode's share of the heat is that of all its equivalent wavevectors together. The modes nearest Γ also stand for the longer waves that the mesh misses, so their shares, and those of the lowest frequencies, depend on the mesh.", "Tunnelling between branches is in the conductivity, and is left out of the shares of the heat and of the medians.", "The grains' walls are taken to scatter every phonon.", "Wavevectors q are in the reciprocal axes of the conventional cell.", "The remaining notes are on the crystal's structure and ground state.", "The gap in r²SCAN is typically 20 to 30% too narrow, by our tests."], "caution": "The crystal's structure or ground state is in some doubt; see the notes after the results.", "values": {"conductivity_W_per_m_K": 7.1, "isotopically_pure_conductivity_W_per_m_K": 7.2, "conductivity_in_100_nm_grains_W_per_m_K": 3.7, "frequency_below_which_heat_is_carried_in_100_nm_grains_cm-1": {"50%": 57, "90%": 162}, "percent_of_heat_by_the_lowest_three_branches_in_100_nm_grains": 58, "lattice_thermal_diffusivity_mm2_per_s": 4.6, "isochoric_heat_capacity_MJ_per_m3_K": 1.56, "heat_carriers": {"median_free_path_nm": 110, "median_speed_km_per_s": 2.3, "median_lifetime_ps": 35, "percent_of_heat_capacity_that_carries_half_the_heat": 0.83}, "frequency_below_which_heat_is_carried_cm-1": {"50%": 40, "90%": 105}, "percent_of_heat_by_frequency_cm-1": {"0 to 20": 17, "20 to 40": 32, "40 to 60": 26, "60 to 80": 6, "80 to 100": 7, "100 to 120": 5, "120 to 140": 1, "140 to 160": 1, "160 to 180": 0, "over 180": 5}, "percent_of_heat_by_branch": {"1": 23, "2": 34, "3": 19, "4": 0, "5": 2, "6": 5, "7 to 42": 16}, "modes_that_carry_the_most_heat": [{"branch": 3, "at": "q = (1/9, 1/9, 1/9)", "equivalent_wavevectors": 8, "frequency_cm-1": 29, "speed_km_per_s": 5.0, "lifetime_ps": 88, "percent_of_heat": 7.5}, {"branch": 1, "at": "q = (2/9, 0, 0)", "equivalent_wavevectors": 6, "frequency_cm-1": 18, "speed_km_per_s": 2.6, "lifetime_ps": 260, "percent_of_heat": 4.4}, {"branch": 2, "at": "q = (2/9, 0, 0)", "equivalent_wavevectors": 6, "frequency_cm-1": 18, "speed_km_per_s": 2.6, "lifetime_ps": 260, "percent_of_heat": 4.4}, {"branch": 3, "at": "q = (1/3, 1/9, 1/9)", "equivalent_wavevectors": 24, "frequency_cm-1": 51, "speed_km_per_s": 4.2, "lifetime_ps": 28, "percent_of_heat": 3.6}, {"branch": 2, "at": "q = (1/9, 1/9, 1/9)", "equivalent_wavevectors": 8, "frequency_cm-1": 12, "speed_km_per_s": 2.1, "lifetime_ps": 220, "percent_of_heat": 3.4}, {"branch": 1, "at": "q = (1/9, 1/9, 1/9)", "equivalent_wavevectors": 8, "frequency_cm-1": 12, "speed_km_per_s": 2.1, "lifetime_ps": 220, "percent_of_heat": 3.4}, {"branch": 2, "at": "q = (2/9, 2/9, 0)", "equivalent_wavevectors": 12, "frequency_cm-1": 26, "speed_km_per_s": 2.7, "lifetime_ps": 110, "percent_of_heat": 3.3}, {"branch": 2, "at": "q = (1/3, 1/9, 1/9)", "equivalent_wavevectors": 24, "frequency_cm-1": 27, "speed_km_per_s": 2.4, "lifetime_ps": 80, "percent_of_heat": 3.3}], "heat_capacity_weighted_anharmonic_linewidth_percent_of_frequency": 1.2, "cubic_forces_at_classical_thermal_displacements_percent_of_harmonic": 19, "four_phonon_percent_of_heat_carrying_phonons_scattering": 8, "tunnelling_percent_of_conductivity": 4}, "structure": {"origin_choice": 2, "cell": {"a": 11.176}, "sites": [["Mg", "8a", 0.125, 0.125, 0.125], ["Sc", "16d", 0.5, 0.5, 0.5], ["Se", "32e", 0.2575, 0.2575, 0.2575]], "relaxed_in": "r²SCAN", "starting_structure": "a calculated one from the Materials Project"}, "ground_state": {"method": "r²SCAN", "program": "dft", "energy_above_hull_meV_per_atom": 0, "magnetic_order": "none"}, "notes_on_the_results": {"notes": ["The conductivity would be 9% higher without four-phonon scattering, and 1% lower in the relaxation-time approximation.", "Our own correction for the longest sound waves, which phono3py's mesh samples poorly, gives 13% of the conductivity.", "Tunnelling isn't calculated again for the mean values without four-phonon scattering, with one isotope of each element and in grains, but is held at 0.26 W/(m K).", "By the fitted force constants, the lowest optical mode at Γ is 69 cm⁻¹, with 71% of its kinetic energy on Se and 29% on Sc; and the lowest mode of the waves that double the cell, at L, is 43 cm⁻¹, moving the atoms mostly across the wavevector, with 74% of its kinetic energy on Se and 23% on Sc.", "A separate calculation of its harmonic spectrum, by frozen waves, found no imaginary mode at its own wavevectors.", "The remaining notes are on the crystal's structure and ground state.", "Learned potentials relaxed some other structures of this formula and put them higher, and DFT didn't calculate them, so one may still be lower."]}, "run_times": {"this_property": ["Drawing of randomly displaced supercells: 1 s on 4 vCPUs (Intel Xeon).", "r²SCAN single point, 6 runs (42 atoms, 4 k-points): 16 to 28 s each on 4 vCPUs (AMD EPYC), summing to 2.2 min.", "r²SCAN single point, 42 runs: from 12 s (56 atoms, 4 k-points) to 52 s (70 atoms, 4 k-points) on 16 vCPUs, summing to 16 min.", "r²SCAN DFPT permittivity and Born charges with their ground state (14 atoms, 4×4×4 k-mesh, further k-points of its own for the field's response): 20 s on 16 vCPUs (AMD EPYC).", "phono3py and FourPhonon, phonon Boltzmann transport with three-phonon scattering and randomly sampled four-phonon processes, after a fit of force constants to given forces (14 atoms, 729 three-phonon q-points): 90 s on 16 vCPUs (AMD EPYC).", "Together these used 4.8 vCPU-hours."]}}